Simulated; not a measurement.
{"formula": "Th(NO3)2(OH)2·2H2O", "space_group": "C2/c", "property": "point defect", "of": {"defect": "O vacancy", "site_is_one_of": [["O", "8f", 0.0784, 0.4013, 0.1364], ["O", "8f", 0.0862, 0.032, 0.9929], ["O", "8f", 0.0927, 0.2839, 0.6224], ["O", "8f", 0.1973, 0.247, 0.2516], ["O", "8f", 0.2245, 0.4569, 0.0914]]}, "method": {"name": "r²SCAN+rVV10 supercell at one k-point, searched from several starting structures in PBEsol, corrected for its size, and set against HSE06's band edges", "program": "VASP 6.6.1, with our DFT code for the band edges and the permittivity, and pydefect 0.10.1 for the correction", "known_error": "Seven anion vacancies' levels were 0.6 eV from measured ones on average; formation energies were 0.5 eV off for Schottky and Frenkel pairs, nearly all in halides, and a like calculation of neutral oxygen vacancies was 0.8 eV off."}, "notes": ["The remaining notes are on the crystal's structure and ground state.", "The gap in r²SCAN+rVV10 is typically 20 to 30% too narrow, by our tests."], "caution": "Some of these results are doubtful; see the notes after them.", "structure": {"cell": {"a": 13.935, "b": 9.021, "c": 5.808, "beta": 102.33}, "sites": [["Th", "4e", 0, 0.1494, 0.25], ["N", "8f", 0.1689, 0.3697, 0.159], ["H", "8f", 0.0799, 0.3903, 0.6239], ["H", "8f", 0.1496, 0.0636, 0.9675], ["H", "8f", 0.1642, 0.274, 0.6594], ["O", "8f", 0.0784, 0.4013, 0.1364], ["O", "8f", 0.0862, 0.032, 0.9929], ["O", "8f", 0.0927, 0.2839, 0.6224], ["O", "8f", 0.1973, 0.247, 0.2516], ["O", "8f", 0.2245, 0.4569, 0.0914]], "relaxed_in": "r²SCAN+rVV10", "starting_structure": "a measured one from the Crystallography Open Database"}, "values": {"stable_charges": null, "transition_levels": null, "formation_energy_with_fermi_level_at_valence_band_top_eV": null, "formation_energy_with_fermi_level_in_mid_gap_eV": null}, "ground_state": {"method": "r²SCAN+rVV10", "program": "our DFT code", "energy_above_hull_meV_per_atom": 0, "magnetic_order": "none"}, "notes_on_the_results": {"notes": ["Charges from +2 to 0 were calculated, in a supercell of 114 atoms whose images lie 9.2 Å apart. There, at one mean-value k-point, away from Γ, VASP relaxed seven defect structures with PBEsol, and then, with r²SCAN+rVV10, the best at each charge that the defect held. A relaxation stops, often at its first step in the second functional, once it is predicted to gain under 4 meV more in the first or 8 meV in the second, and that gain is counted. One that runs out of steps may have up to 50 meV left. The size correction (after Kumagai and Oba) uses a static permittivity of 6.5 to 8.8 by axis. Of the five sites that O has, only three were calculated.", "The band edges are HSE06's, by our DFT code, 5.5 eV apart. Aligned by the mean electrostatic potential, HSE06's valence-band top lies 0.84 eV below r²SCAN+rVV10's, and its conduction-band bottom 0.61 eV above r²SCAN+rVV10's, whose gap is 4.09 eV with the supercell's settings. These values leave out spin–orbit coupling, which hardly changes the ground state's gap. Unless it is said below, a deep level stays put while those edges move, so its depth changes by that edge's shift.", "The defect's levels aren't settled, since at a charge of +1 a run didn't finish or didn't settle.", "The study goes on without counting those runs of the defect, so none of the numbers below is settled. That leaves no calculated state at a charge of +1, though one there may be stable. It may lie far lower, so any formation energy below may be far too high, and any charge beyond those that were calculated is a guess. As the Fermi level rises through the gap, the defect's charge goes from +2 to 0. (+2/0) isn't settled: at a charge of +1, a state that holds its electron may be missing. Whatever that state's energy, the charges +2 and 0 cross 3.30 eV above the valence-band top and 2.23 eV below the conduction-band bottom. The charge of 0 may not be stable at all, since the state at a charge of +1 may lie lower.", "At a charge of +2, one O atom nearby moves 1.1 Å, to lie between two empty sites, and then has 1 N at 1.31 Å and 1 H at 1.53 Å. At a charge of 0, one H atom nearby moves 1.1 Å, into the empty site, and then has 2 Th at 2.28 Å and 2 O at 2.33 to 2.62 Å.", "Formation energy, not settled: 3.39 eV with the Fermi level in mid-gap (−2.14 eV at the valence-band top and 4.46 eV at the conduction-band bottom), with a chemical potential, counted from the element at 0 K, of −0.13 eV for O, in equilibrium with N₂ gas at 1000 K and 1 bar, solid H₂O from the Materials Project and solid ThO₂ from the Materials Project. By these energies the crystal can't form from H₂, N₂ and O₂ at 1000 K and 1 bar (−0.71 eV for H, −1.03 eV for N and −1.10 eV for O), so the growth that needs the least of those gases is taken, whether or not it is the best. Where the energy is below zero, the defect would form until it had moved the Fermi level.", "At a charge of +1 at least one starting structure didn't settle, or rearranged the whole cell, and is left out. It didn't settle on every site, so a lower one may have been missed. No run was made at a negative charge, since the search stops where PBEsol shows no level of the defect's own for more electrons, so such a state isn't ruled out. Not every starting structure settled in the search for a distortion that traps an electron at a charge of +2, so a lower state at a charge of +1 may have been missed.", "These further numbers aren't settled. At a charge of +1 the search for a trapped electron found one that is bound by 3.33 eV, but without the electron that structure didn't settle. The distortion that traps the electron costs 1.77 eV, so that its light would peak at 0.44 eV. With a calculated band mass of 5.8 free-electron masses, a hydrogen-like model would bind the electron at a charge of +1 by roughly 5.9 eV, though it doesn't hold for so tight an orbit.", "At a charge of 0 it has in effect become H on O's site beside a vacancy of H. No barrier to that change was calculated, so a plain vacancy may persist, with other levels. Only the nearest neighbours are listed, so longer bonds may be left out."]}, "run_times": {"this_property": ["Our DFT code, r²SCAN single point (38 atoms, 32 k-points): 16 s on 4 vCPUs (AMD EPYC).", "Our DFT code, r²SCAN single point (38 atoms, 112 k-points): 15 s on 16 vCPUs (AMD EPYC).", "Our DFT code, r²SCAN single point with band energies, 3 runs (38 atoms, 32 k-points): from 8 s (bands at 15 k-points) to 16 s (bands at 78 k-points) on 16 vCPUs (AMD EPYC), summing to 38 s.", "Our DFT code, HSE06 single point with band energies (38 atoms, 18 k-points, bands at 3 k-points): 1.8 min on 16 vCPUs (Intel Xeon).", "Our DFT code, r²SCAN single point with band energies (38 atoms, 60 k-points, bands at 4 k-points): 6 s on 16 vCPUs (AMD EPYC).", "Our DFT code, r²SCAN DFPT Γ-point phonons, permittivity and Born charges with their ground state (38 atoms, 32 k-points, further k-points of its own for the field's response): 57 s on 16 vCPUs (AMD EPYC).", "pydefect, finite-size charge corrections, 14 runs: 3 to 12 s each on 4 vCPUs (AMD EPYC), summing to 75 s.", "Its runs, timed or not, include those on the perfect crystal, and any on an element, but not those behind its hull of competing phases."]}}